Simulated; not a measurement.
{"formula": "Tl2Te2O5", "space_group": "P2_1/c", "property": "orbital make-up of the electronic states", "method": {"name": "r²SCAN+rVV10, with Löwdin's projections of the states", "program": "our DFT code", "known_error": "In our tests on 61 crystals, our DFT code and VASP agreed within 0.05 eV on a centre and 1 point on a share nine times in ten, but another choice of orbitals often changes a share by 10 to 60% of itself, and typically moves a centre by 0.1 eV, or by 0.3 for an early metal's d and 0.7 for a metal's p."}, "notes": ["Our DFT code projects the states on free atoms' orbitals, made orthogonal by Löwdin's method, and our own script averages over energy, so counts and shares are approximate.", "A shell's centre is the mean energy of the middle 80% of its filled states, over all its element's atoms, and its marks are the means around their 10% and 90% points. Its count includes its share of the bonds, so a formally empty shell has one too.", "What a shell has below the lowest energy that is counted, as in the 2s bands of N, O and F, is left out, so its count can be short.", "Energies are from the valence-band top, and states are counted down to −12 eV, or −17 for Tl 6s and Te 5s. A shell may have gaps between its marks, so its centre is a mean and needn't be a level. Weight in a distant band can pull a mark far out, and the centre too.", "The shares of the highest filled and the lowest empty state are means over any states that are degenerate with them. Those within 0.3 eV can differ, since a flatter band nearby can outweigh that state.", "The rest of the states lies in shells that aren't named, such as most elements' outer s, or in no orbital, as between the atoms.", "These states are calculated without spin–orbit coupling, which would split Te 5p and Tl 6p.", "The remaining notes are on the crystal's structure and ground state.", "The gap in r²SCAN+rVV10 is typically 20 to 30% too narrow, by our tests.", "With spin–orbit coupling a gap in r²SCAN+rVV10 is usually too narrow, so it needn't be nearer the real one than the gap without."], "caution": "The crystal's structure or ground state is in some doubt; see the notes after the results.", "values": {"filled_shells": {"Tl 6s": {"electrons_per_atom": 1.8, "centre_eV": -3.29, "lower_mark_eV": -5.7, "upper_mark_eV": -0.6}, "Tl 6p": {"electrons_per_atom": 0.7, "centre_eV": -2.95, "lower_mark_eV": -6.1, "upper_mark_eV": -0.8}, "Te 5s": {"electrons_per_atom": 1.4, "centre_eV": -8.73, "lower_mark_eV": -11.2, "upper_mark_eV": -1.1}, "Te 5p": {"electrons_per_atom": 1.9, "centre_eV": -4.5, "lower_mark_eV": -6.9, "upper_mark_eV": -1.2}, "O 2p": {"electrons_per_atom": 5.0, "centre_eV": -2.93, "lower_mark_eV": -6.6, "upper_mark_eV": -0.9}}, "shares_within_0.3_eV_of_the_valence_band_top_percent": {"O 2p": 59, "Tl 6s": 20, "Te 5p": 8, "Te 5s": 7, "Tl 6p": 4, "the rest": 2}, "shares_within_0.3_eV_of_the_conduction_band_bottom_percent": {"Tl 6p": 53, "Te 5p": 18, "O 2p": 12, "Te 5s": 2, "Tl 6s": 2, "the rest": 13}, "shares_of_the_highest_filled_state_percent": {"O 2p": 59, "Tl 6s": 21, "Te 5s": 8, "Te 5p": 7, "Tl 6p": 3, "the rest": 2}, "shares_of_the_lowest_empty_state_percent": {"Tl 6p": 55, "Te 5p": 17, "O 2p": 10, "Tl 6s": 3, "the rest": 15}}, "structure": {"cell": {"a": 7.089, "b": 12.042, "c": 8.392, "beta": 115.87}, "sites": [["Tl", "4e", 0.009, 0.2125, 0.2773], ["Tl", "4e", 0.273, 0.5544, 0.0121], ["Te", "4e", 0.2823, 0.0297, 0.0036], ["Te", "4e", 0.4443, 0.2044, 0.7111], ["O", "4e", 0.2197, 0.173, 0.0956], ["O", "4e", 0.2272, 0.1274, 0.7376], ["O", "4e", 0.3814, 0.1548, 0.4811], ["O", "4e", 0.3764, 0.5462, 0.729], ["O", "4e", 0.4445, 0.5937, 0.4263]], "relaxed_in": "r²SCAN+rVV10", "starting_structure": "a calculated one from the Materials Project"}, "ground_state": {"method": "r²SCAN+rVV10", "program": "our DFT code", "energy_above_hull_meV_per_atom": 0, "magnetic_order": "none"}, "notes_on_the_results": {"notes": ["The remaining notes are on the crystal's structure and ground state.", "The ground state's band edges weren't searched for again with spin–orbit coupling, so its gap with that may be too wide."]}, "run_times": {"this_property": ["Our DFT code, r²SCAN+rVV10 single point with density of states (36 atoms, 48 k-points, 360-point k-mesh for the density of states): 2.2 min on 16 vCPUs (AMD EPYC)."]}}